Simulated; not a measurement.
{"formula": "Y3CoO6", "space_group": "Cmc2_1", "property": "refractive index and optical absorption", "method": {"name": "r²SCAN+U by independent particles, moved to HSE06's gap, without excitons, local fields, phonons or spin–orbit coupling", "program": "dft", "known_error": "We have no test on magnets, and in our tests on 54 other crystals with direct gaps over 1.2 eV, it missed the refractive index measured below the gap by 3% on average."}, "notes": ["In a magnet one shift for all transitions is crude, and those within an ion's own shell, which colour many such crystals, are missing.", "The onsets share the error of HSE06's gap. In our tests on 44 magnetic insulators of 3d metals, HSE06 missed the measured gap, mostly an edge of absorption, by 0.7 eV on average, and was usually too wide.", "Coordinates of k are in the reciprocal axes of the conventional cell.", "The remaining notes are on the crystal's structure and ground state.", "In our tests on oxides, the gap in r²SCAN with a U missed measured ones by 0.5 eV on average, and was about as often too wide as too narrow.", "r²SCAN+U can choose the wrong magnetic order, or give one to a crystal that really has none."], "structure": {"cell": {"a": 8.851, "b": 11.069, "c": 5.413}, "sites": [["Y", "4a", 0, 0.1025, 0], ["Y", "8b", 0.1964, 0.3918, 0.0504], ["Co", "4a", 0, 0.3142, 0.579], ["O", "4a", 0, 0.2841, 0.2483], ["O", "4a", 0, 0.4589, 0.7486], ["O", "8b", 0.1567, 0.2368, 0.766], ["O", "8b", 0.1606, 0.017, 0.2767]], "relaxed_in": "r²SCAN+U (U = 2.3 eV on Co)", "starting_structure": "a calculated one from the Alexandria database"}, "values": {"refractive_index_at_long_wavelengths": 1.99, "electronic_permittivity": 3.96, "refractive_index_at_589_nm": 2.05, "refractive_index_at_589_nm_by_polarisation": {"along a": 1.98, "along b": 2.04, "along c": 2.11}, "birefringence_at_long_wavelengths": 0.108, "birefringence_at_589_nm": 0.132, "abbe_number": 23, "onset_of_direct_absorption_at_1_per_μm_eV": 3.39, "onset_above_band_gap_eV": 0.09, "onset_of_direct_absorption_at_10_per_μm_eV": 4.02, "direct_absorption_at_589_nm_per_μm": 0, "efficiency_of_an_ideal_solar_cell_0.5_μm_thick_by_direct_absorption_percent": 1.7}, "ground_state": {"method": "r²SCAN+U", "program": "dft", "energy_above_hull_meV_per_atom": 33, "magnetic_order": "ferromagnetic"}, "notes_on_the_results": {"notes": ["Every transition is moved up by 1.30 eV, which makes the least direct gap 3.31 eV, as in HSE06. That is also its band gap, to within 0.02 eV.", "The transition across r²SCAN+U's least direct gap, at the zone-boundary point k = (0, 1, 0), is forbidden or nearly so: its Kane energy 2|p|²/m is under 0.01 eV. No transition at that point up to 3.0 eV higher has a mean Kane energy of 1 eV.", "The polarisations' onsets lie close together: their spread, from where one reaches 1 per μm to where all do, is 0.06 eV.", "Up to 10 eV, the mean ε₂, smoothed, has peaks of 0.55 at 3.5 eV and 1.9 at 5.5 eV."]}, "run_times": {"this_property": ["HSE06 single point with band energies (20 atoms, 36 k-points, bands at 5 k-points, spin-polarised): 91 s on 16 vCPUs (AMD EPYC).", "r²SCAN+U single point with independent-particle optics, 2 runs (20 atoms, 192 k-points, spin-polarised): 80 s (1 k-point for the optics, 69 empty bands) and 14 min (99 empty bands) on 16 vCPUs (AMD EPYC).", "Together these used 4.6 vCPU-hours."]}}